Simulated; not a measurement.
{"formula": "Cs2HfI6", "space_group": "Fm-3m", "property": "infrared spectrum", "method": {"name": "r²SCAN+rVV10, from the harmonic vibrations at Γ and the Born charges, with the response to a field in r²SCAN", "program": "dft", "known_error": "In our tests of r²SCAN on 200 measured infrared and Raman lines of 41 crystals, half of the frequencies were within 1.6% and nine in ten within 7%, soft ones worst, but no intensity was compared with a measurement."}, "notes": ["By symmetry, the optical modes are A1g + Eg + 2T2g, seen in Raman spectra alone; 3T1u, seen in infrared spectra alone; and T1g + T2u, seen in neither.", "Only a few kinds of bond are examined in naming a mode's motion, so it may also stretch others.", "The lines are at their harmonic, transverse frequencies. Stability away from Γ wasn't calculated. Intensities are areas, averaged over directions and for a mole of the formula as it's written. A relative one has the largest as 100, and is null where symmetry forbids the line. Only the main shares of the kinetic energy are given.", "The values leave out spin–orbit coupling.", "The remaining notes are on the crystal's structure and ground state.", "The gap of a halide in r²SCAN+rVV10 is typically 25 to 35% too narrow, by our tests.", "With spin–orbit coupling a gap in r²SCAN+rVV10 is usually too narrow, so it needn't be nearer the real one than the gap without."], "caution": "Some of these results are doubtful; see the notes after them.", "structure": {"cell": {"a": 11.579}, "sites": [["Cs", "8c", 0.25, 0.25, 0.25], ["Hf", "4a", 0, 0, 0], ["I", "24e", 0.2456, 0, 0]], "relaxed_in": "r²SCAN+rVV10", "starting_structure": "a measured one from the Crystallography Open Database"}, "values": {"infrared_active_lines": 3, "strongest_line_cm-1": 154, "its_intensity_km_per_mol": 516, "total_intensity_km_per_mol": 699, "highest_polar_longitudinal_frequency_cm-1": 172, "lines": [{"frequency_cm-1": 19, "symmetry": "T1g", "relative_intensity": null, "raman_active": false, "kinetic_energy": "I 100%", "motion": "turns HfI₆ groups"}, {"frequency_cm-1": 40, "symmetry": "T2g", "relative_intensity": null, "raman_active": true, "kinetic_energy": "Cs 95%"}, {"frequency_cm-1": 44, "symmetry": "T1u", "relative_intensity": 14, "raman_active": false, "kinetic_energy": "Cs 76%, I 16%"}, {"frequency_cm-1": 51, "symmetry": "T2u", "relative_intensity": null, "raman_active": false, "kinetic_energy": "I 100%", "motion": "bends HfI₆ groups"}, {"frequency_cm-1": 80, "symmetry": "T1u", "relative_intensity": 21, "raman_active": false, "kinetic_energy": "I 71%, Hf 27%", "motion": "bends HfI₆ groups"}, {"frequency_cm-1": 82, "symmetry": "T2g", "relative_intensity": null, "raman_active": true, "kinetic_energy": "I 95%", "motion": "bends HfI₆ groups"}, {"frequency_cm-1": 111, "symmetry": "Eg", "relative_intensity": null, "raman_active": true, "kinetic_energy": "I 100%", "motion": "stretches Hf–I antisymmetrically"}, {"frequency_cm-1": 149, "symmetry": "A1g", "relative_intensity": null, "raman_active": true, "kinetic_energy": "I 100%", "motion": "stretches Hf–I symmetrically"}, {"frequency_cm-1": 154, "symmetry": "T1u", "relative_intensity": 100, "raman_active": false, "kinetic_energy": "I 50%, Hf 50%", "motion": "stretches Hf–I antisymmetrically"}]}, "ground_state": {"method": "r²SCAN+rVV10", "program": "dft", "energy_above_hull_meV_per_atom": 0, "magnetic_order": "none"}, "notes_on_the_results": {"notes": ["The Born charges, as means over directions and each element's atoms, are 1.35 for Cs, 4.66 for Hf and −1.23 for I. A line's dipole needn't follow from the mean Born charges, since their principal values run from −2.11 to −0.79 for I. A flat surface's strongest phonon polariton, at which the permittivity is −1, lies at 168 cm⁻¹.", "The lowest vibration at Γ, at 19 cm⁻¹, is too near zero to tell whether the crystal would distort."]}, "run_times": {"this_property": ["r²SCAN+rVV10 finite-difference Γ-point phonons with their ground state (9 atoms, 4×4×4 k-mesh): 42 s on 16 vCPUs (AMD EPYC).", "r²SCAN DFPT permittivity and Born charges with their ground state (9 atoms, 4×4×4 k-mesh, further k-points of its own for the field's response): 12 s on 16 vCPUs (AMD EPYC).", "Together these used 14 vCPU-minutes."]}}